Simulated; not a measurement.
{"formula": "HgVTeO6", "space_group": "C2/c", "property": "band gap", "method": {"name": "HSE06, without phonons or spin–orbit coupling, but for the values that name the coupling", "program": "dft", "known_error": "In our tests on seven magnetic oxides of Ti or V, HSE06's gap was 0.9 to 2.2 eV wider than the measured one."}, "notes": ["Whether the gap is direct is judged in the zone of the magnetic cell, which is twice as large as the crystal's primitive cell and folds its bands.", "Excitations within a partly filled d shell can absorb light far below this gap.", "That is with the moments along c, and is only an estimate, since a magnet's band edges may be other states in the two methods.", "The remaining notes are on the crystal's structure and ground state.", "r²SCAN can choose the wrong magnetic order, or give one to a crystal that really has none."], "structure": {"cell": {"a": 5.091, "b": 9.212, "c": 10.275, "beta": 96.82}, "sites": [["Hg", "4a", 0, 0, 0], ["V", "4e", 0, 0.3034, 0.25], ["Te", "4e", 0, 0.6184, 0.25], ["O", "8f", 0.0996, 0.4554, 0.1463], ["O", "8f", 0.1688, 0.144, 0.138], ["O", "8f", 0.1792, 0.2403, 0.6531]], "relaxed_in": "r²SCAN", "starting_structure": "a calculated one from the Alexandria database"}, "values": {"band_gap_eV": 2.9, "gap_type": "indirect", "least_direct_gap_eV": 2.96, "band_gap_with_spin_orbit_eV": 2.9, "sizes_of_the_largest_moments_within_atomic_spheres_μB": {"V": 0.78}}, "ground_state": {"method": "r²SCAN", "program": "dft", "energy_above_hull_meV_per_atom": 28, "band_gap_eV": 0.94, "band_gap_with_spin_orbit_eV": 0.93, "magnetic_order": "antiferromagnetic"}, "notes_on_the_results": {"notes": ["Spin–orbit coupling doesn't change the gap in r²SCAN on this structure, and so is taken not to change HSE06's.", "The remaining notes are on the crystal's structure and ground state.", "The crystal's relaxation began in space group P-31c with 18 atoms in the primitive cell, and didn't keep that symmetry."]}, "run_times": {"this_property": ["HSE06 single point with band energies (36 atoms, 16 k-points, bands at 8 k-points, spin-polarised): 96 s on 32 vCPUs (Intel Xeon)."]}}